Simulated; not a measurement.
{"formula": "BN", "space_group": "P6_3mc", "property": "point defect", "of": {"defect": "B vacancy"}, "method": {"name": "r²SCAN supercell at one k-point, searched from several starting structures in PBEsol, corrected for its size, and set against HSE06's band edges", "program": "VASP 6.6.1, with our DFT code for the band edges and the permittivity, and pydefect 0.10.1 for the correction", "known_error": "This sort of defect wasn't checked systematically, but donors' levels deeper than 0.1 eV were 0.4 eV from measured ones on average, and anion vacancies' 0.6 eV, and localised holes were up to 0.8 eV too deep; formation energies were 0.5 eV off for Schottky and Frenkel pairs, nearly all in halides, and a like calculation of neutral oxygen vacancies was 0.8 eV off."}, "notes": ["Charges from +3 to −3 were calculated, in a supercell of 128 atoms whose images lie 9.8 Å apart. There, at one mean-value k-point, away from Γ, VASP relaxed 40 defect structures with PBEsol, and then, with r²SCAN, the best at each charge that the defect held. A relaxation stops, often at its first step in the second functional, once it is predicted to gain under 4 meV more in the first or 8 meV in the second, and that gain is counted. One that runs out of steps may have up to 50 meV left. The size correction (after Kumagai and Oba) uses a static permittivity of 6.7 to 7.2 by axis.", "At a charge of −1 or above, the vacancy's holes can bond the anions around it in many ways. So further starting structures brought those anions together, or moved one towards the empty site. The most promising new structures, if any, were also relaxed in r²SCAN, and count where it finds them clearly lower. A still lower one isn't ruled out.", "The remaining notes are on the crystal's structure and ground state.", "The gap in r²SCAN is typically 20 to 30% too narrow, by our tests."], "structure": {"cell": {"a": 2.544, "c": 4.208}, "sites": [["B", "2b", "1/3", "2/3", 0], ["N", "2b", "1/3", "2/3", 0.3746]], "relaxed_in": "r²SCAN", "starting_structure": "a calculated one from the Materials Project"}, "values": {"host_band_gap_eV": 6.53, "stable_charges": null, "transition_levels": [{"charges": "-1/-2", "above_valence_band_eV": null, "below_conduction_band_eV": null}, {"charges": "-2/-3", "above_valence_band_eV": 3.71, "below_conduction_band_eV": 2.82, "kind": "hole localised at the defect"}], "formation_energy_with_fermi_level_at_valence_band_top_eV": {"+3": 5.05, "-1": null, "-2": 11.18, "-3": 14.88}, "formation_energy_with_fermi_level_in_mid_gap_eV": null, "growth_for_these_energies": {"favours_the_defect": "most", "chemical_potentials_from_elements_at_0_K_eV": {"B": -1.57}, "in_equilibrium_with": ["N₂ gas at 1000 K and 1 bar"]}, "opposite_growth": {"chemical_potentials_from_elements_at_0_K_eV": {"B": 0.0}, "in_equilibrium_with": ["elemental B"], "adds_to_formation_energy_eV": 1.57}, "unpaired_electrons": {"-1": 2, "-2": 1, "-3": 0}, "capture_of_a_carrier": {"charge_before": -2, "captures": "electron", "zero_phonon_line_eV": 2.82, "relaxation_energy_eV": 0.52, "mean_phonon_energy_meV": 139, "huang_rhys_factor": 3.7, "classical_barrier_to_nonradiative_capture_eV": 2.57, "emission_peak_if_radiative_eV": 2.31, "emission_width_at_300_K_eV": 0.63}}, "ground_state": {"method": "r²SCAN", "program": "our DFT code", "energy_above_hull_meV_per_atom": 78, "magnetic_order": "none"}, "notes_on_the_results": {"notes": ["Aligned by the mean electrostatic potential, HSE06's valence-band top lies 0.69 eV below r²SCAN's, and its conduction-band bottom 0.12 eV above r²SCAN's, whose gap is 5.72 eV with the supercell's settings. Unless it is said below, a deep level stays put while those edges move, so its depth changes by that edge's shift.", "At the level (−2/−3) the hole is localised on a single N (one with 3 B neighbours). Its energy is taken from the orbital that it empties, in the distorted cell with that orbital filled, since r²SCAN would spread it out, and moves with the valence-band top from r²SCAN to HSE06.", "At a charge of −3, its 4 nearest N (at first 1.56 Å away) move about 0.15 Å outwards. At a charge of −1, with two unpaired electrons and 66% of the atoms' spin on four N, its 4 nearest N (at first 1.56 Å away) move about 0.15 Å outwards. At a charge of 0, with three unpaired electrons and 68% of the atoms' spin on four N, its 4 nearest N (at first 1.56 Å away) move about 0.15 Å outwards. At a charge of +3, one N atom nearby moves 1.6 Å, into the empty site, and then has 3 N at 1.50 Å. At a charge of −2 the defect has the localised hole. 60% of its orbital is on one N. The N's 3 bonds to B, of 1.47 Å, lengthen by 0.05 Å.", "At a charge of −2 the defect can capture an electron from the conduction-band bottom, which frees 2.82 eV. The atoms then move, by 0.4 amu^½ Å in mass-weighted distance, and give 0.52 eV to phonons, so the emission peaks at 2.31 eV. Of that relaxation, 0.16 eV is the correction for the cell's size, mostly for the ions' polarisation beyond it. The motion and its forces are only those within the cell. By the forces that set off that motion, the phonons' mean energy is 139 meV, and so the Huang–Rhys factor is 3.7. That makes the band 0.63 eV wide at half its height in the cold, and 0.63 eV at 300 K. The two states' parabolas cross 2.6 eV up, which is the classical barrier to capture without light. Any error in HSE06's gap passes into these energies. Stiff modes rule the phonons' mean energy, so the Huang–Rhys factor is a lower bound. In our tests in GaN, this method's emission peaks were 0.15 to 0.9 eV too low.", "At a charge of −1 the second hole comes out 1.01 eV less deep than the first, but from plain r²SCAN, which tends to spread such carriers. So that charge may well lie lower, and its energy and levels aren't settled. The closed shell at a charge of +1 came out unstable beside a stable open one, from whose structure it wasn't started. So a lower form or spin of it may have been missed, and its energy and levels aren't settled. That charge may be the lowest in mid-gap, so the energy there isn't settled. Whether a charge more positive than −1 is stable isn't known, since that turns on an energy that this method can't give.", "These numbers aren't settled, and are only for information. The charges that came out stable are +3, 0, −1, −2 and −3. With the Fermi level at the valence-band top, the formation energy came out at 6.42 eV at a charge of +2, 6.90 eV at +1, 6.37 eV at 0 and 8.48 eV at −1. Counted from the valence-band top, the runs put the level (+3/0) at 0.44 eV, the level (0/−1) at 2.11 eV and the level (−1/−2) at 2.70 eV. In mid-gap the formation energy came out at 4.64 eV.", "N₂ is taken as no richer than at 1000 K and 1 bar, and all else is at 0 K. With the Fermi level less than 1.57 eV below the conduction-band bottom its energy is below zero, so it would form until it had pushed the Fermi level back.", "The size correction reaches 3.1 eV, so the energy at a charge of +3 and −3 is less sure. Each charge's spin was chosen at a k-point that splits degenerate levels, and in PBEsol unless another came close there, so a higher one may be the true one. At a charge of +3 it has in effect become N on B's site beside a vacancy of N. No barrier to that change was calculated, so a plain vacancy may persist, with other levels. Only the nearest neighbours are listed, so longer bonds may be left out. HSE06 often makes so wide a gap too narrow, by a few tenths of an eV or, in the widest, by over 2 eV, so levels may lie further from one edge or both than is given, and one just inside the true gap may be missed. The edges' error also passes into the formation energies of charged states, and of those with a shallow or localised carrier.", "The remaining notes are on the crystal's structure and ground state.", "The crystal lies 78 meV per atom above another structure of this formula, a measured one (COD 9008997) in space group P6_3/mmc, whose strongest bonds, judged by their lengths, form layers."]}, "run_times": {"this_property": ["Our DFT code, r²SCAN single point (4 atoms, 486 k-points): 4 s on 4 vCPUs (AMD EPYC).", "Our DFT code, HSE06 single point with band energies, 2 runs (4 atoms, 320 k-points, bands at 1 k-point): 5 to 6 s each on 16 vCPUs (AMD EPYC).", "Our DFT code, r²SCAN single point with band energies (4 atoms, 1,008 k-points, bands at 4 k-points): 5 s on 4 vCPUs (AMD EPYC).", "Our DFT code, r²SCAN DFPT Γ-point phonons, permittivity and Born charges with their ground state (4 atoms, 486 k-points, further k-points of its own for the field's response): 9 s on 4 vCPUs (AMD EPYC).", "pydefect, finite-size charge corrections, 50 runs: 2 to 8 s each on 4 vCPUs (AMD EPYC), summing to 2.4 min.", "Its runs, timed or not, include those on the perfect crystal, and any on an element, but not those behind its hull of competing phases."]}}